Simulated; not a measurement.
{"formula": "Mg2Zn", "space_group": "P6_222", "property": "optical response and colour of a metal", "method": {"name": "r²SCAN", "program": "dft", "known_error": "In our tests on 21 metals, its reflectance near 633 nm missed the measured one by 4 percentage points in the median, but by 19 to 28 in copper, TiN and AuAl₂, and in an earlier test by 38 in VN."}, "notes": ["The spectrum is that of independent particles, without local fields or spin–orbit coupling. The free electrons' damping isn't calculated, but taken as 0.1 eV. The transitions between bands are smeared by 0.1 eV, and their lifetimes, which would smooth peaks and dips, are left out.", "A reflectance is a flat surface's at normal incidence, and the colour is that of its mirror reflection in daylight. They and ε are means over polarisations. The film is free-standing and has that mean ε, and the sunlight is AM1.5G. The sphere is far smaller than the wavelength, and a value for a range is a mean over photon energy.", "The lowest plasmon is taken as the first energy at which ε₁ rises through zero with an ε₂ under 2, or under 5 if that zero is sharp. The strongest peak of energy loss can lie far higher. Over 8 eV ε₁ often grazes zero, so the plasmon can be many eV wide, and another zero could have counted. Its energy hasn't been tested against measurement."], "structure": {"cell": {"a": 5.381, "c": 13.979}, "sites": [["Mg", "6f", 0.5, 0, 0.11], ["Mg", "6i", 0.167, 0.334, 0], ["Zn", "3b", 0, 0, 0.5], ["Zn", "3d", 0.5, 0, 0.5]], "relaxed_in": "r²SCAN", "starting_structure": "a calculated one from the Open Quantum Materials Database"}, "values": {"unscreened_plasma_energy_of_free_electrons_eV": 5.36, "least_unscreened_plasma_energy_over_polarisations_eV": 4.82, "polarisation_of_plasmon_and_onset": "across c", "lowest_plasmon_eV": 11.56, "interband_onset_eV": null, "reflectance_percent": {"450 nm": 84, "550 nm": 85, "633 nm": 85, "650 nm": 85}, "permittivity_at_633_nm": {"ε1": -30, "ε2": 16}, "interband_ε2": {"0.5 eV": 204, "0.75 eV": 111, "1 eV": 58, "1.25 eV": 36, "1.5 eV": 26, "2 eV": 14, "3 eV": 5.1, "5 eV": 1.1}, "plasmonic_quality_−ε1/ε2_at_633_nm": 1.9, "colour_CIELAB": {"L*": 94, "a*": 0, "b*": 0, "C*": 0}, "sunlight_absorbed_by_an_opaque_piece_percent": 14, "daylight_through_a_10_nm_film_percent": 20, "width_of_hyperbolic_range_eV": 0.0, "absorption_of_a_small_sphere_in_water_um2_per_um3": {"400 to 700 nm": 7.0, "700 to 1350 nm": 1.5}, "mean_interband_ε2_from_800_to_2500_nm": 75}, "ground_state": {"method": "r²SCAN", "program": "dft", "energy_above_hull_meV_per_atom": 7, "magnetic_order": "none"}, "notes_on_the_results": {"notes": ["The free electrons' plasma energy is 5.36 eV (5.6 across c and 4.8 along c). The plasmon is given for light polarised across c, where the crystal conducts best. With the transitions between bands, the lowest plasmon lies at 11.56 eV, where that polarisation's ε₁ rises through zero and ε₂, with the free electrons' part, is 0.22.", "For light polarised across c, the ε₂ of the transitions between bands is already over 1 at 0.3 eV, the lowest energy that is looked at, so no onset is given. A clear window, in which it stays under 1 just above the plasmon, is looked for only where the plasmon lies under 5 eV.", "The absorption of a small sphere of it in water has no strong, clear peak between 0.5 and 5 eV, but rises to 259 μm² per μm³ by 5 eV. The sphere's plasmon needs ε₁ near −3.5 and a small ε₂."]}, "run_times": {"this_property": ["r²SCAN single point with independent-particle optics (18 atoms, 256 k-points, 200 bands, k·p interpolation between the k-points): 3.8 min on 4 vCPUs (Intel Xeon)."]}}